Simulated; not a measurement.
{"formula": "In2AsP", "space_group": "R3m", "property": "point defect", "of": {"defect": "Fe on In's site", "site": ["In", "3a", 0, 0, 0.4955]}, "method": {"name": "r²SCAN+rVV10 supercell at one k-point, searched from several starting structures in PBEsol, corrected for its size, and set against HSE06's band edges", "program": "VASP 6.6.1, with our DFT code for the band edges and the permittivity, and pydefect 0.10.1 for the correction", "known_error": "Twenty-nine levels of Ti to Cu, nearly all in tetrahedral semiconductors, were 0.2 eV from measured ones on average, but both in gaps of over 3.5 eV were 0.8 too high; formation energies were 0.5 eV off for Schottky and Frenkel pairs, nearly all in halides, and a like calculation of neutral oxygen vacancies was 0.8 eV off."}, "notes": ["Where Fe has a partly filled d or f shell, its levels are less sure, since r²SCAN misplaces such a shell."], "caution": "Some of these results are doubtful; see the notes after them.", "values": {"host_band_gap_eV": 0.83, "stable_charges": [0, -1], "transition_levels": [{"charges": "0/-1", "above_valence_band_eV": 0.64, "below_conduction_band_eV": 0.19}], "formation_energy_with_fermi_level_at_valence_band_top_eV": {"+1": 2.51, "0": 1.77, "-1": 2.41, "-2": 3.92}, "formation_energy_with_fermi_level_in_mid_gap_eV": 1.77, "growth_for_these_energies": {"favours_the_defect": "most", "chemical_potentials_from_elements_at_0_K_eV": {"Fe": -0.26, "In": 0.0}, "in_equilibrium_with": ["the phases into which the crystal would decompose, in its place", "solid InAs from the Materials Project", "solid FeP from the Materials Project"]}, "unpaired_electrons": {"0": 5, "-1": 4}, "capture_of_a_carrier": {"charge_before": -1, "captures": "hole", "zero_phonon_line_eV": 0.64, "relaxation_energy_eV": 0.07, "mean_phonon_energy_meV": null, "huang_rhys_factor": null, "classical_barrier_to_nonradiative_capture_eV": null, "emission_peak_if_radiative_eV": 0.57, "emission_width_at_300_K_eV": 0.15}}, "structure": {"cell": {"a": 4.23, "c": 20.728}, "sites": [["In", "3a", 0, 0, 0], ["In", "3a", 0, 0, 0.4955], ["As", "3a", 0, 0, 0.6224], ["P", "3a", 0, 0, 0.1231]], "relaxed_in": "r²SCAN+rVV10", "starting_structure": "a calculated one from the Alexandria database"}, "ground_state": {"method": "r²SCAN+rVV10", "program": "our DFT code", "energy_above_hull_meV_per_atom": 6, "magnetic_order": "none"}, "notes_on_the_results": {"notes": ["Charges from +1 to −3 were calculated, in a supercell of 48 atoms whose images lie 11.2 Å apart. There, at one mean-value k-point, away from Γ, VASP relaxed 23 defect structures with PBEsol, and then, with r²SCAN+rVV10, the best at each charge that the defect held. A relaxation stops, often at its first step in the second functional, once it is predicted to gain under 4 meV more in the first or 8 meV in the second, and that gain is counted. One that runs out of steps may have up to 50 meV left. The size correction (after Kumagai and Oba) uses a static permittivity of 13.9 to 14.0 by axis. Across a direct gap of only 0.54 eV that permittivity may be too large, and so the correction too small. Of two sites it is on the one that is lowest at a charge of −1, by 0.13 eV in PBEsol. Its other charges were started only there, and on another site its levels may differ.", "Aligned by the mean electrostatic potential, HSE06's valence-band top lies 0.18 eV below r²SCAN+rVV10's, and its conduction-band bottom 0.14 eV above r²SCAN+rVV10's, whose gap is 0.51 eV with the supercell's settings. Unless it is said below, a deep level stays put while those edges move, so its depth changes by that edge's shift.", "At a charge of −1, with four unpaired electrons and 92% of the atoms' spin on one Fe, it has 3 P at 2.38 Å and 1 As at 2.48 Å, where In had 3 P at 2.57 Å and 1 As at 2.63 Å. At a charge of 0, with five unpaired electrons and 84% of the atoms' spin on one Fe, it has 3 P at 2.36 Å and 1 As at 2.45 Å, where In had 3 P at 2.57 Å and 1 As at 2.63 Å.", "These energies put the crystal 6 meV per atom above its competing phases of other formulas, which is within the functional's error, so it is taken as level with them, which narrows the chemical potentials' range or fixes them.", "At a charge of −1 the defect can capture a hole from the valence-band top, which frees 0.64 eV. The atoms then move, by 1.4 amu^½ Å in mass-weighted distance, and give 0.07 eV to phonons, so the emission peaks at 0.57 eV. Of that relaxation, 0.03 eV is the correction for the cell's size, mostly for the ions' polarisation beyond it. The motion and its forces are only those within the cell. They relax too little within the cell for the phonons' energy to be told from noise, but by a classical estimate the band is 0.15 eV wide at half its height at 300 K. As it came, that energy is 23 meV, for a Huang–Rhys factor of 3.2, which is only for information. The two states' parabolas cross 1.1 eV up, which is the classical barrier to capture without light. Any error in HSE06's gap passes into these energies. This isn't the light of a transition within Fe's own d or f shells, which wasn't calculated. With so little relaxation the barrier can't be told from noise either. In our tests in GaN, this method's emission peaks were 0.15 to 0.9 eV too low.", "With the Fermi level at the valence-band top, the formation energy is 6.19 eV at a charge of −3. By these runs that charge is never stable, and in a larger cell the defect may not keep it.", "At a charge of +1, where it isn't stable, the last carriers may be the band's own, which only so small a cell holds near the defect. Only the nearest neighbours are listed, so longer bonds may be left out.", "Another form of this crystal is 4 meV per atom lower, so this one may be unstable to a distortion that this supercell can't hold.", "The remaining notes are on the crystal's structure and ground state.", "At its size, the gap in r²SCAN+rVV10 is typically 20 to 40% too narrow, by our tests, and can be under half the real one."]}, "run_times": {"this_property": ["Our DFT code, r²SCAN single point, 2 runs (4 atoms): 6 s (108 k-points) and 7 s (392 k-points) on 4 vCPUs (AMD EPYC).", "Our DFT code, r²SCAN single point with band energies, 5 runs (4 atoms): from 6 s (242 k-points, bands at 19 k-points) to 13 s (242 k-points, bands at 150 k-points) on 4 vCPUs (AMD EPYC), summing to 38 s.", "Our DFT code, HSE06 single point with band energies (4 atoms, 196 k-points, bands at 2 k-points): 26 s on 16 vCPUs (AMD EPYC).", "Our DFT code, r²SCAN DFPT Γ-point phonons, permittivity and Born charges with their ground state (4 atoms, 392 k-points, further k-points of its own for the field's response): 47 s on 16 vCPUs (AMD EPYC).", "pydefect, finite-size charge corrections, 26 runs: 2 to 3 s each on 4 vCPUs (AMD EPYC), summing to 62 s.", "Its runs, timed or not, include those on the perfect crystal, and any on an element, but not those behind its hull of competing phases."]}}